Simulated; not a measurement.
{"formula": "La4Si2O7Se3", "space_group": "I4_1/amd", "property": "point defect", "of": {"defect": "F on O's site", "site": ["O", "32i", 0.1155, 0.1098, 0.0421]}, "method": {"name": "r²SCAN supercell at one k-point, searched from several starting structures in PBEsol, corrected for its size, and set against HSE06's band edges", "program": "VASP 6.6.1, with our DFT code for the band edges and the permittivity, and pydefect 0.10.1 for the correction"}, "notes": ["The remaining notes are on the crystal's structure and ground state.", "The gap in r²SCAN is typically 20 to 30% too narrow, by our tests."], "caution": "Some of these results are doubtful; see the notes after them.", "values": {"host_band_gap_eV": 3.33, "stable_charges": [1, -1], "transition_levels": [{"charges": "+1/-1", "above_valence_band_eV": 2.57, "below_conduction_band_eV": 0.76}], "formation_energy_with_fermi_level_at_valence_band_top_eV": {"+1": -0.6, "0": 2.37, "-1": 4.53}, "formation_energy_with_fermi_level_in_mid_gap_eV": 1.06, "growth_for_these_energies": {"favours_the_defect": "most", "chemical_potentials_from_elements_at_0_K_eV": {"F": -4.91, "O": -4.53}, "in_equilibrium_with": ["elemental Si", "solid SiO₂ from the Materials Project", "solid La₂SiO₄Se from the Materials Project", "solid LaSeF from the Materials Project"]}, "capture_of_a_carrier": {"charge_before": -1, "captures": "hole", "zero_phonon_line_eV": 2.17, "relaxation_energy_eV": 0.96, "mean_phonon_energy_meV": 62, "huang_rhys_factor": 15.5, "classical_barrier_to_nonradiative_capture_eV": 0.38, "emission_peak_if_radiative_eV": 1.2, "emission_width_at_300_K_eV": 0.63}}, "structure": {"origin_choice": 2, "cell": {"a": 12.307, "c": 14.75}, "sites": [["La", "16g", 0.1719, 0.4219, 0.875], ["La", "16h", 0, 0.0094, 0.3343], ["Si", "16h", 0, 0.1266, 0.0944], ["O", "8e", 0, 0.25, 0.1376], ["O", "16h", 0, 0.0274, 0.1698], ["O", "32i", 0.1155, 0.1098, 0.0421], ["Se", "4a", 0, 0.75, 0.125], ["Se", "4b", 0, 0.25, 0.375], ["Se", "16f", 0.3529, 0, 0]], "relaxed_in": "r²SCAN", "starting_structure": "a calculated one from the Materials Project"}, "ground_state": {"method": "r²SCAN", "program": "our DFT code", "energy_above_hull_meV_per_atom": 0, "magnetic_order": "none"}, "notes_on_the_results": {"notes": ["Charges from +1 to −1 were calculated, in a supercell of 64 atoms whose images lie 11.4 Å apart. There, at one mean-value k-point, away from Γ, VASP relaxed 13 defect structures with PBEsol, and then, with r²SCAN, the best at each charge that the defect held. A relaxation stops, often at its first step in the second functional, once it is predicted to gain under 4 meV more in the first or 8 meV in the second, and that gain is counted. One that runs out of steps may have up to 50 meV left. The size correction (after Kumagai and Oba) uses a static permittivity of 17.6 to 18.1 by axis. Of three sites it is on the one that is lowest at a charge of +1, by 0.20 and 1.02 eV in PBEsol. Its other charges were started only there, and on another site its levels may differ.", "Aligned by the mean electrostatic potential, HSE06's valence-band top lies 0.29 eV below r²SCAN's, and its conduction-band bottom 0.32 eV above r²SCAN's, whose gap is 2.73 eV with the supercell's settings. Unless it is said below, a deep level stays put while those edges move, so its depth changes by that edge's shift.", "The level (+1/−1) takes more than one electron at once (negative U), and there the charge 0 lies 0.40 eV higher.", "At a charge of +1, it has 1 Si at 1.68 Å, where O had 1 Si at 1.63 Å. At a charge of −1, it has 3 La at 2.42 to 2.46 Å and 3 O at 2.62 to 2.95 Å, where O had 1 Si at 1.63 Å, 2 La at 2.55 to 2.59 Å and 3 O at 2.57 to 2.97 Å (of which 1 Si is now 3.14 Å away), and lies 0.4 Å off the site, and one Si atom has moved 1.1 Å away from the defect's site.", "At a charge of −1 the defect can capture a hole from the valence-band top, which frees 2.17 eV. The atoms then move, by 2.9 amu^½ Å in mass-weighted distance, and give 0.96 eV to phonons, so the emission peaks at 1.20 eV. Of that relaxation, 0.24 eV is the correction for the cell's size, mostly for the ions' polarisation beyond it. The motion and its forces are only those within the cell. By the forces that set off that motion, the phonons' mean energy is 62 meV, and so the Huang–Rhys factor is 16. That makes the band 0.58 eV wide at half its height in the cold, and 0.63 eV at 300 K. The two states' parabolas cross 0.38 eV up, which is the classical barrier to capture without light. Any error in HSE06's gap passes into these energies. This capture is at the level (0/−1), 2.17 eV above the valence-band top and 1.16 eV below the conduction-band bottom. That isn't among the levels above, since the state at a charge of 0 misses being stable by 0.40 eV where it comes nearest. In that state, with one unpaired electron and 38% of the atoms' spin on one Si, it has 3 La at 2.43 to 2.49 Å and 3 O at 2.68 to 2.87 Å, where O had 1 Si at 1.63 Å, 2 La at 2.55 to 2.59 Å and 3 O at 2.57 to 2.97 Å (of which 1 Si is now 2.97 Å away), and lies 0.4 Å off the site, and one Si atom has moved 1.0 Å away from the defect's site. Stiff modes rule the phonons' mean energy, so the Huang–Rhys factor is a lower bound. The hole is taken from its band's edge, though by this method it first traps itself in this crystal, by 0.52 eV, which would lower the zero-phonon line by as much. In our tests in GaN, this method's emission peaks were 0.15 to 0.9 eV too low.", "Much of the conduction-band bottom lies on La, whose 4f levels r²SCAN misplaces, so the defect's levels are less sure than usual.", "F₂ and O₂ are taken as no richer than at 1000 K and 1 bar, and all else is at 0 K. With the Fermi level less than 0.60 eV above the valence-band top its energy is below zero, so it would form until it had pushed the Fermi level back.", "Only the nearest neighbours are listed, so longer bonds may be left out. HSE06 often makes so wide a gap too narrow, by a few tenths of an eV or, in the widest, by over 2 eV, so levels may lie further from one edge or both than is given, and one just inside the true gap may be missed. The edges' error also passes into the formation energies of charged states, and of those with a shallow or localised carrier."], "on_the_method": {"known_error": "Twenty donors' levels were 0.15 eV from measured ones on average, but the seven deeper than 0.1 eV were 0.4 off and the worst 1.4; formation energies were 0.5 eV off for Schottky and Frenkel pairs, nearly all in halides, and a like calculation of neutral oxygen vacancies was 0.8 eV off."}}, "run_times": {"this_property": ["Our DFT code, r²SCAN single point (64 atoms, 2×2×2 k-mesh): 23 s on 4 vCPUs (AMD EPYC).", "Our DFT code, HSE06 single point with band energies (64 atoms, 2×2×2 k-mesh, bands at 1 k-point): 14 min on 32 vCPUs (AMD EPYC).", "Our DFT code, r²SCAN single point with band energies (64 atoms, 16 k-points, bands at 4 k-points): 23 s on 16 vCPUs (AMD EPYC).", "Our DFT code, r²SCAN DFPT Γ-point phonons, permittivity and Born charges with their ground state (64 atoms, 16 k-points, further k-points of its own for the field's response): 5.2 min on 16 vCPUs (AMD EPYC).", "pydefect, finite-size charge corrections, 15 runs: 2 to 3 s each on 4 vCPUs, summing to 40 s.", "Its runs, timed or not, include those on the perfect crystal, and any on an element, but not those behind its hull of competing phases."]}}